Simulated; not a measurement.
{"material": "amorphous SiO₂/largely crystalline HfO₂ with an oxide layer of 75% Ac and 25% Mg", "family": "dipole layers between amorphous silica and largely crystalline hafnia", "design": {"dopant": "Mg", "codopant": "Ac", "share": 75}, "added_cations_1e14_per_cm2": {"Ac": 5.44, "Mg": 1.81}, "method": "Learned potentials made this structure. NEP89 quenched the two films, and PET-MAD relaxed them, and then, with every mass set to 25 u, melted the middle of the stack at 5000 K, held it at 3200 K for 4.5 ps, cooled it to 1400 K in 9 ps and then to 100 K, and relaxed it. r²SCAN at 500 eV (PAW, Γ point, dipole correction) then relaxed it for up to 12 steps, towards 0.12 eV/Å. Atoms tagged 0 stayed where the potentials put them, and those tagged 2 moved as one body. The undoped stacks' and crystalline oxides' values were calculated beforehand in the DFT code, with the same PAW files. A threshold shift is the vacuum step of a blank, which is the same stack with a layer of HfO₂, less this stack's.", "check_against_measurements": "This method missed its check: for six elements, differences between mean shifts were 0.32 V off, where 0.25 was allowed and predicting no change gives 0.44. That supports a large change's direction, and not its size. The other quantities are unchecked. No measured shift was compared for Ac.", "limits": "There is no silicon channel, gate metal or fixed charge, and the layer was put at the interface by hand. The potentials have no explicit long-range electrostatics. PET-MAD's energies favour large dipoles more than r²SCAN's do, so it probably exaggerates differences between layers. The slab's free faces can set its gap. The melt's height is fixed by an assumed volume for each oxide, which the added thickness mostly repeats.", "note": "This is one small glass. Its step scatters from glass to glass by 0.6 to 1.2 V, depending on the layer, so only the mean of many is a prediction. A state's shares are as the DFT code divides it among the atoms, and another division would give other shares.", "zero_of_the_shifts": "The blank only adds HfO₂ to HfO₂, which should shift nothing, yet its vacuum step lies 0.26 ± 0.05 V from that of the stack with no layer, for an unknown cause. So the zero of these shifts is unsure by about that much, and those from the blank were mostly more negative than the measured ones.", "threshold_shift_of_all_cells_V": {"mean": -0.437, "standard_error": 0.076, "cells": 127, "mean_from_the_stack_with_no_layer": -0.168}, "r2SCAN": {"vacuum_step_hafnia_less_silica_eV": 0.494, "slab_gap_eV": 3.133, "highest_filled_state_shares": {"O": 0.93, "Si": 0.0, "Hf": 0.03, "Mg": 0.01, "Ac": 0.04}, "lowest_empty_state_shares": {"O": 0.61, "Si": 0.38, "Hf": 0.0, "Mg": 0.0, "Ac": 0.01}, "threshold_shift_V": -1.46, "largest_force_left_eV_per_angstrom": 0.043, "dopants": {"Ac": {"effective_coordination_number": 4.88, "oxygen_bond_angstrom": 2.477, "share_of_its_oxygens_on_Si": 0.39, "share_of_its_oxygens_on_Hf": 0.65}, "Mg": {"effective_coordination_number": 4.24, "oxygen_bond_angstrom": 2.021, "share_of_its_oxygens_on_Si": 0.11, "share_of_its_oxygens_on_Hf": 0.89}}, "Si_O_Si_bridges": 43, "oxygens_on_one_Si": 9, "O_O_bonds": 0}, "HSE06_on_that_structure": {"vacuum_step_hafnia_less_silica_eV": 0.45, "slab_gap_eV": 4.041}, "structure_from_the_learned_potentials": {"cell_angstrom": [10.5, 10.5, 29.0], "elements": "O Si Si Si O O O Si O O O O O O O Si O O Si Si O O Si O O Si O O Si O Si O Si O Si O O O Si O O O O O Si Si O O O Si O O O O Si O O Si O O O O O Si O Si O Si Si Si O O O O Hf O O O Hf Hf O Hf O Hf Hf O O Hf O O O O Hf O O O O Hf Hf O O O Hf O O Hf O O O O Hf O Hf Hf O O Hf Hf Hf O O O O O O O O O Hf O O Hf Hf Hf Hf O O O O Hf O O O O O Mg O Mg O O Ac O Ac O O Ac Ac Ac O O O O Ac", "tags": "0001010110010101001110110111000101111000000100001001010101111010110001011212121111122222121211121222222211212221121212112122121111212212112221111111111111111111111", "positions_angstrom": [[7.743, 0.365, 5.373], [9.655, 6.299, 7.992], [7.18, 1.645, 6.248], [8.162, 6.395, 10.889], [1.966, 5.513, 5.575], [2.826, 3.911, 9.563], [10.245, 7.582, 7.207], [2.68, 9.36, 10.077], [2.548, 0.473, 10.45], [6.762, 8.245, 5.179], [7.498, 1.3, 7.826], [10.316, 0.327, 10.6], [8.402, 5.485, 7.342], [5.679, 9.902, 12.09], [0.429, 5.288, 7.914], [9.148, 0.512, 11.727], [3.124, 0.401, 6.6], [3.268, 7.054, 7.338], [1.513, 8.726, 12.625], [2.248, 3.629, 11.038], [7.682, 4.915, 11.096], [9.973, 4.476, 5.622], [4.95, 7.199, 10.817], [4.822, 6.3, 9.509], [5.882, 6.712, 7.166], [9.691, 7.211, 13.661], [6.675, 7.625, 10.95], [7.171, 9.976, 9.887], [1.796, 0.036, 7.47], [5.55, 1.588, 6.049], [4.544, 6.226, 7.924], [1.51, 8.741, 11.004], [3.195, 3.532, 8.016], [9.069, 6.692, 9.543], [4.554, 5.812, 13.703], [2.755, 7.986, 16.478], [5.138, 4.314, 13.951], [1.057, 1.199, 8.364], [6.973, 10.341, 8.375], [4.412, 6.795, 5.04], [4.245, 4.676, 7.542], [9.366, 8.758, 5.188], [4.045, 2.17, 8.125], [8.807, 6.87, 12.318], [7.913, 9.271, 5.768], [8.308, 4.665, 5.944], [7.144, 5.593, 5.141], [2.264, 9.379, 8.515], [3.262, 3.066, 12.138], [2.872, 6.86, 5.76], [5.365, 10.351, 8.017], [1.518, 4.982, 11.649], [7.734, 9.245, 7.417], [4.043, 8.528, 10.478], [6.051, 6.814, 5.554], [0.982, 2.599, 10.766], [7.751, 3.126, 5.918], [6.92, 9.317, 11.334], [9.788, 0.915, 13.19], [2.302, 7.346, 12.897], [0.032, 8.523, 13.22], [1.903, 3.441, 7.004], [7.177, 1.912, 13.826], [0.908, 4.65, 6.481], [1.253, 2.527, 14.378], [1.725, 5.856, 13.0], [0.64, 10.018, 6.499], [0.274, 8.526, 6.007], [4.538, 0.976, 7.167], [1.08, 1.154, 10.013], [1.712, 7.989, 5.37], [8.34, 9.6, 12.062], [0.258, 5.881, 13.706], [2.233, 5.827, 22.139], [2.487, 3.732, 18.32], [10.206, 2.332, 21.933], [9.312, 4.409, 19.085], [2.234, 9.328, 22.142], [5.104, 2.501, 19.79], [7.197, 0.479, 18.286], [4.93, 6.988, 14.655], [10.074, 2.511, 19.798], [10.387, 6.935, 17.826], [3.699, 9.326, 23.54], [6.364, 0.583, 22.438], [7.479, 2.334, 22.14], [4.951, 5.832, 21.955], [6.364, 7.581, 22.438], [8.611, 3.972, 14.757], [4.994, 0.58, 23.912], [4.066, 4.266, 19.414], [7.81, 4.083, 23.956], [1.807, 0.567, 18.362], [0.65, 0.636, 20.154], [0.772, 2.496, 18.104], [7.476, 9.333, 22.143], [3.045, 9.653, 19.008], [3.699, 2.326, 23.54], [8.956, 2.331, 23.52], [10.248, 7.582, 23.887], [7.808, 0.584, 23.955], [10.205, 5.83, 21.932], [3.698, 5.826, 23.537], [4.951, 9.332, 21.956], [3.88, 7.343, 19.29], [1.0, 0.552, 14.731], [2.551, 7.576, 23.956], [4.316, 1.608, 14.386], [2.551, 4.076, 23.955], [4.995, 7.578, 23.913], [1.12, 0.576, 22.42], [3.171, 3.678, 16.436], [2.137, 7.782, 18.259], [1.119, 4.076, 22.418], [7.516, 5.144, 17.016], [2.551, 0.576, 23.96], [0.058, 5.884, 19.728], [8.956, 5.83, 23.52], [3.142, 3.148, 14.526], [6.418, 3.93, 20.387], [10.25, 4.078, 23.888], [9.19, 7.294, 15.158], [10.247, 0.581, 23.888], [4.995, 4.08, 23.914], [8.518, 9.378, 18.348], [4.952, 2.333, 21.957], [3.222, 1.91, 19.033], [1.057, 7.679, 20.291], [4.905, 9.106, 19.717], [5.971, 2.206, 18.055], [2.234, 2.325, 22.142], [9.89, 9.027, 19.794], [1.119, 7.577, 22.418], [8.955, 9.331, 23.52], [8.107, 0.351, 14.765], [7.478, 5.832, 22.141], [8.522, 1.431, 19.44], [5.688, 9.546, 17.911], [7.809, 7.581, 23.954], [6.364, 4.082, 22.438], [10.204, 9.331, 21.933], [5.93, 0.522, 20.178], [0.632, 9.342, 18.161], [6.232, 7.754, 20.372], [4.656, 6.301, 12.105], [9.69, 8.605, 16.809], [6.784, 9.524, 14.894], [3.604, 5.831, 20.415], [7.772, 1.245, 16.478], [2.907, 5.235, 13.912], [9.107, 3.49, 12.642], [9.012, 7.243, 20.048], [4.534, 9.214, 15.564], [1.873, 5.664, 18.584], [2.15, 9.954, 13.438], [5.449, 1.775, 12.273], [6.477, 3.352, 15.912], [9.753, 5.043, 16.433], [9.918, 10.174, 15.546], [1.062, 4.054, 20.346], [8.128, 1.681, 11.318], [2.136, 0.501, 16.323], [7.108, 5.875, 19.226]]}, "structure_after_r2SCAN": {"cell_angstrom": [10.5, 10.5, 29.0], "elements": "O Si Si Si O O O Si O O O O O O O Si O O Si Si O O Si O O Si O O Si O Si O Si O Si O O O Si O O O O O Si Si O O O Si O O O O Si O O Si O O O O O Si O Si O Si Si Si O O O O Hf O O O Hf Hf O Hf O Hf Hf O O Hf O O O O Hf O O O O Hf Hf O O O Hf O O Hf O O O O Hf O Hf Hf O O Hf Hf Hf O O O O O O O O O Hf O O Hf Hf Hf Hf O O O O Hf O O O O O Mg O Mg O O Ac O Ac O O Ac Ac Ac O O O O Ac", "tags": "0001010110010101001110110111000101111000000100001001010101111010110001011212121111122222121211121222222211212221121212112122121111212212112221111111111111111111111", "positions_angstrom": [[7.743, 0.365, 5.373], [9.655, 6.299, 7.992], [7.18, 1.645, 6.248], [8.159, 6.425, 10.851], [1.966, 5.513, 5.575], [2.811, 3.965, 9.52], [10.245, 7.582, 7.207], [2.753, 9.391, 10.052], [2.63, 0.505, 10.395], [6.762, 8.245, 5.179], [7.498, 1.3, 7.826], [10.398, 0.285, 10.53], [8.402, 5.485, 7.342], [5.733, 9.939, 12.124], [0.429, 5.288, 7.914], [9.211, 0.551, 11.619], [3.124, 0.401, 6.6], [3.268, 7.054, 7.338], [1.579, 8.769, 12.549], [2.291, 3.664, 11.018], [7.652, 4.956, 10.985], [9.973, 4.476, 5.622], [5.005, 7.253, 10.778], [4.852, 6.33, 9.484], [5.882, 6.712, 7.166], [9.747, 7.28, 13.57], [6.717, 7.662, 10.921], [7.134, 9.979, 9.875], [1.796, 0.036, 7.47], [5.55, 1.588, 6.049], [4.544, 6.226, 7.924], [1.587, 8.735, 10.928], [3.195, 3.532, 8.016], [9.089, 6.728, 9.506], [4.62, 5.875, 13.634], [2.818, 8.27, 16.206], [5.196, 4.362, 13.787], [1.057, 1.199, 8.364], [6.973, 10.341, 8.375], [4.412, 6.795, 5.04], [4.245, 4.676, 7.542], [9.366, 8.758, 5.188], [4.045, 2.17, 8.125], [8.843, 6.868, 12.258], [7.913, 9.271, 5.768], [8.308, 4.665, 5.944], [7.144, 5.593, 5.141], [2.264, 9.379, 8.515], [3.375, 3.137, 12.044], [2.872, 6.86, 5.76], [5.365, 10.351, 8.017], [1.562, 5.018, 11.607], [7.734, 9.245, 7.417], [4.141, 8.594, 10.398], [6.051, 6.814, 5.554], [1.044, 2.606, 10.749], [7.751, 3.126, 5.918], [6.959, 9.355, 11.356], [9.887, 1.013, 13.036], [2.385, 7.403, 12.828], [0.081, 8.57, 13.069], [1.903, 3.441, 7.004], [7.365, 2.089, 13.67], [0.908, 4.65, 6.481], [1.372, 2.667, 14.117], [1.804, 5.921, 12.946], [0.64, 10.018, 6.499], [0.274, 8.526, 6.007], [4.538, 0.976, 7.167], [1.144, 1.157, 10.009], [1.712, 7.989, 5.37], [8.423, 9.634, 11.967], [0.334, 5.972, 13.625], [2.404, 6.15, 21.9], [2.642, 4.025, 18.148], [10.377, 2.655, 21.694], [9.479, 4.698, 18.92], [2.404, 9.65, 21.903], [5.262, 2.801, 19.572], [7.366, 0.749, 18.115], [5.06, 7.048, 14.554], [10.235, 2.815, 19.579], [10.57, 7.215, 17.632], [3.87, 9.649, 23.3], [6.534, 0.906, 22.198], [7.65, 2.657, 21.901], [5.122, 6.155, 21.716], [6.534, 7.904, 22.199], [8.821, 4.121, 14.612], [5.165, 0.903, 23.673], [4.244, 4.574, 19.195], [7.98, 4.406, 23.717], [1.975, 0.862, 18.149], [0.869, 0.96, 19.946], [0.916, 2.797, 17.878], [7.647, 9.656, 21.904], [3.222, 9.948, 18.709], [3.87, 2.649, 23.3], [9.127, 2.654, 23.281], [10.419, 7.905, 23.648], [7.979, 0.907, 23.716], [10.375, 6.154, 21.693], [3.869, 6.149, 23.298], [5.122, 9.655, 21.717], [4.043, 7.649, 19.045], [1.157, 0.709, 14.555], [2.722, 7.899, 23.717], [4.475, 1.656, 14.242], [2.722, 4.399, 23.716], [5.165, 7.901, 23.674], [1.29, 0.9, 22.181], [3.354, 3.849, 16.284], [2.275, 8.078, 18.008], [1.29, 4.399, 22.179], [7.703, 5.388, 16.821], [2.722, 0.899, 23.721], [0.225, 6.204, 19.517], [9.127, 6.153, 23.281], [3.286, 3.184, 14.43], [6.588, 4.218, 20.16], [10.42, 4.401, 23.649], [9.27, 7.432, 15.057], [10.418, 0.904, 23.649], [5.165, 4.403, 23.675], [8.663, 9.638, 18.122], [5.123, 2.656, 21.718], [3.377, 2.207, 18.848], [1.226, 8.002, 20.057], [5.053, 9.411, 19.49], [6.15, 2.467, 17.864], [2.405, 2.648, 21.903], [10.038, 9.354, 19.569], [1.289, 7.9, 22.179], [9.126, 9.654, 23.281], [8.306, 0.571, 14.666], [7.649, 6.155, 21.902], [8.749, 1.616, 19.288], [5.858, 9.847, 17.704], [7.98, 7.904, 23.715], [6.534, 4.405, 22.199], [10.375, 9.654, 21.694], [6.106, 0.825, 19.973], [0.78, 9.653, 17.945], [6.399, 8.095, 20.146], [4.683, 6.344, 12.032], [9.795, 8.794, 16.623], [7.06, 9.697, 14.8], [3.774, 6.148, 20.175], [8.003, 1.509, 16.345], [2.981, 5.297, 13.851], [9.277, 3.58, 12.518], [9.193, 7.56, 19.835], [4.737, 9.422, 15.365], [2.047, 5.958, 18.355], [2.226, 10.032, 13.281], [5.631, 1.937, 12.142], [6.664, 3.594, 15.735], [9.966, 5.208, 16.306], [10.108, 10.349, 15.394], [1.261, 4.35, 20.11], [8.219, 1.704, 11.135], [2.322, 0.829, 16.1], [7.246, 6.184, 18.992]]}, "run_times": ["melt and quench of 2 cells with the learned potential PET-MAD, 64 runs (163 atoms): 2,132 to 4,833 s each on 4 vCPUs (AMD EPYC, Intel Xeon).", "r²SCAN relaxation, 127 runs (163 atoms): 269 to 2,180 s each on 16 vCPUs (AMD EPYC, Intel Xeon).", "HSE06 single point, 4 runs (163 atoms): 701 to 1,604 s each on 16 vCPUs (AMD EPYC, Intel Xeon)."]}